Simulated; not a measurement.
{"formula": "Zn3(PO4)2", "space_group": "P2_1/c", "property": "elastic stiffness", "method": {"name": "r²SCAN, from the stresses under strains of about 1% with the atoms relaxed, at 0 K", "program": "dft", "known_error": "In our tests of r²SCAN on semiconductors and insulators without moments, the bulk modulus was typically 6% from the measured one (167 crystals), and the shear modulus 4%, mostly too high (57)."}, "notes": ["The constants are the independent ones, in Voigt's notation, with x along a and y in the plane of a and b.", "The first three moduli are a polycrystal's, as Hill's means of Reuss's and Voigt's bounds, and they give the sound speeds and the Debye temperature. The hydrostatic bulk modulus is a single crystal's, in the limit of zero pressure. The minimum conductivity is Cahill's estimate of what vibrations alone would carry in the same solid fully disordered, at high temperature, and isn't the crystal's.", "An elastically stable crystal can still have unstable vibrations.", "The remaining notes are on the crystal's structure and ground state.", "The gap in r²SCAN is typically 20 to 30% too narrow, by our tests."], "structure": {"cell": {"a": 5.042, "b": 8.426, "c": 8.656, "beta": 119.97}, "sites": [["Zn", "2a", 0, 0, 0], ["Zn", "4e", 0.0419, 0.1386, 0.6187], ["P", "4e", 0.3367, 0.6912, 0.3046], ["O", "4e", 0.184, 0.6425, 0.7487], ["O", "4e", 0.1923, 0.5794, 0.1411], ["O", "4e", 0.2753, 0.6315, 0.4503], ["O", "4e", 0.3167, 0.1976, 0.1261]], "relaxed_in": "r²SCAN", "starting_structure": "a calculated one from the Materials Project"}, "values": {"bulk_modulus_GPa": 81.9, "shear_modulus_GPa": 29.8, "young_modulus_GPa": 79.6, "poisson_ratio": 0.34, "elastically_stable": true, "elastic_constants_GPa": {"C11": 196, "C12": 85.8, "C13": 64.5, "C22": 109, "C23": 54.4, "C33": 97.0, "C44": 36.8, "C55": 26.3, "C66": 27.0, "C15": -5.9, "C25": -9.8, "C35": -11.8, "C46": 1.2}, "density_g_per_cm3": 4.02, "hydrostatic_bulk_modulus_GPa": 73.7, "bulk_modulus_bounds_GPa": [73.7, 90.1], "shear_modulus_bounds_GPa": [28.4, 31.2], "universal_anisotropy_index": 0.71, "bulk_over_shear_modulus": 2.75, "young_moduli_along_x_y_z_GPa": [121, 61.6, 64.1], "linear_compressibilities_along_x_y_z_per_TPa": [0.28, 5.66, 7.63], "longitudinal_sound_speed_km_per_s": 5.5, "transverse_sound_speed_km_per_s": 2.72, "mean_sound_speed_km_per_s": 3.05, "debye_temperature_K": 394, "minimum_lattice_thermal_conductivity_W_per_m_K": 1.1}, "measured": ["Measured on Zn3(PO4)2 (monoclinic): density 4 g/cm³ (288 K).", "Measured on Zn3(PO4)2 (phase not stated): density 3.83 g/cm³."], "ground_state": {"method": "r²SCAN", "program": "dft", "energy_above_hull_meV_per_atom": 0, "magnetic_order": "none"}, "run_times": {"this_property": ["r²SCAN relaxation in a fixed cell for the elastic constants, 9 runs (26 atoms, 60 k-points): from 13 s (4 steps) to 28 s (6 steps) on 16 vCPUs (AMD EPYC), summing to 3.2 min."]}}